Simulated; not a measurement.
{"formula": "La2CuFeO6", "space_group": "C2/m", "property": "electric field gradients and quadrupole couplings", "method": {"name": "r²SCAN+U (U = 3 eV on Cu and 2.5 eV on Fe)", "program": "dft", "known_error": "In our tests on 74 crystals, none a known magnet or with a U, 83 quadrupole couplings lay typically 10% from the measured ones, but small ones can be far off, and in four salts with nearly degenerate d orbitals Fe's Mössbauer splittings were mostly 1.6 to 3 times too large."}, "notes": ["The gradients are for atoms at rest. Vzz is the tensor's principal value of largest size. A coupling is the size of eQVzz/h, for the isotope's tabulated quadrupole moment Q (Stone, IAEA, INDC(NDS)-0833, 2021). A site's number counts its element's sites in the structure's order.", "The gradients are those of the magnetic state, whose order, uneven filling of the orbitals or slight distortion can give a site a gradient or an asymmetry that the structure's symmetry forbids. Where it makes a site's atoms differ, the largest is given. An NQR line leaves out the hyperfine field of that order, which would split it.", "The remaining notes are on the crystal's structure and ground state.", "In our tests on ten oxides and oxychlorides of divalent Cu, the gap in r²SCAN with a U missed measured ones by 0.4 eV on average, and was from 1.0 too narrow to 0.4 too wide.", "r²SCAN+U can choose the wrong magnetic order, or give one to a crystal that really has none.", "Where Cu is beyond divalent, the gap and the moments can be false: r²SCAN with a U gave both to LaCuO₃, whose films are paramagnetic metals (Wang et al., arXiv:2504.07369, 2025)."], "caution": "The crystal's structure or ground state is in some doubt; see the notes after the results.", "values": {"sites": {"La": {"Vzz_1e21_V_per_m2": -9.2, "asymmetry": 0.74, "isotope": "139La", "quadrupole_coupling_size_MHz": 45.8, "highest_NQR_line_MHz": 9.24}, "Cu": {"Vzz_1e21_V_per_m2": 0.66, "asymmetry": 0.25, "Vzz_axis": "towards a neighbouring O", "isotope": "63Cu", "quadrupole_coupling_size_MHz": 3.51, "highest_NQR_line_MHz": 1.77}, "Fe": {"Vzz_1e21_V_per_m2": -0.58, "asymmetry": 0.42}, "O1": {"Vzz_1e21_V_per_m2": 7.66, "asymmetry": 0.14, "isotope": "17O", "quadrupole_coupling_size_MHz": 4.74, "highest_NQR_line_MHz": 1.42}, "O2": {"Vzz_1e21_V_per_m2": 7.62, "asymmetry": 0.01, "isotope": "17O", "quadrupole_coupling_size_MHz": 4.72, "highest_NQR_line_MHz": 1.42}}}, "structure": {"cell": {"a": 9.544, "b": 5.478, "c": 5.558, "beta": 125.61}, "sites": [["La", "4i", 0.2504, 0, 0.7562], ["Cu", "2a", 0, 0, 0], ["Fe", "2d", 0, 0.5, 0.5], ["O", "4i", 0.2514, 0, 0.3244], ["O", "8j", 0.0397, 0.2511, 0.788]], "relaxed_in": "r²SCAN+U (U = 3 eV on Cu and 2.5 eV on Fe)", "starting_structure": "a calculated one from the Alexandria database"}, "ground_state": {"method": "r²SCAN+U", "program": "dft", "energy_above_hull_meV_per_atom": 0, "magnetic_order": "ferrimagnetic"}, "notes_on_the_results": {"notes": ["By Löwdin's projections, Cu's d orbitals hold 9.13 electrons, and dxy + dx²−y² − (dxz + dyz)/2 − dz² is +0.01, with z along the axis of Vzz. These counts move charge from anions to cations, so they compare only between sites with like neighbours, and to about 0.03 electron. A positive imbalance makes Vzz more positive, but uneven p orbitals, which aren't counted, often outweigh it.", "The remaining notes are on the crystal's structure and ground state.", "Against the structure on which the magnetic orders were first compared, the lowest one's relaxation strains the crystal by up to 2.6% and shifts atoms by up to 0.09 Å."]}, "run_times": {"this_property": ["r²SCAN+U single point with electric field gradients (10 atoms, 7×7×7 k-mesh, spin-polarised): 22 s on 16 vCPUs (AMD EPYC).", "r²SCAN+U single point (10 atoms, 7×7×7 k-mesh, spin-polarised): 26 s on 16 vCPUs (AMD EPYC).", "Together these used 13 vCPU-minutes."]}}